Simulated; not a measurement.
{"series": "On bare CaO(100), one Ca atom takes one acac after another", "what_changes": "their number", "about": "These values are gathered from the members' own records, and the series may have further members that aren't given here. A pair of members is compared in the methods that have both. The methods disagree on it if two put it in opposite orders, each by more than any stated margin, and it's otherwise too close to tell if one is within that margin. Signs are counted likewise. A percentage is null where the mean size is within the margin. Agreement between methods doesn't show that they're right.", "quantities": [{"quantity": "the energy to take up the last ligand from its acid, in eV", "methods_and_checks": ["A model of a step in thermal atomic layer etching. Materials and reagents are varied systematically, so this pair needn't be a known or workable etch. Each value is the energy of its equation's right side less the left, so a large positive one is a very unfavourable step. What isn't in square brackets is a gas. Each gas is the one written molecule, though some would condense or form dimers, as those of Al and Ga do strongly. Plane-wave PAW DFT, with no zero-point terms. Learned potentials proposed the structures, r²SCAN+rVV10 converged them, and any other method is a single point on those. RPBE has no dispersion term, so can put a state that dispersion binds, as it does a large adsorbed molecule, far too high. This sort missed our check against whether acetylacetone etches oxide powders continuously, a little or not at all, which tests only an order. Over 9 cases, the energy of an atom's whole removal from one flat face in r²SCAN+rVV10 put 7 of 20 like pairs (35%) in the measured order, where the mark was 75% and chance gives 50%. So these energies alone don't tell which oxides an acid etches. No other acid was tested. Split afterwards, 4 of 6 pairs of one valence were right, but only 3 of the other 14. The likely reason is that these energies lack the entropy of the gas that is used up, and so favour a metal that takes more ligands. With two or more ligands on the atom, one search alone can miss a far lower form. "], "members": [{"member": "1", "note": "[surface] + Hacac → [Ca with 1 acac, 1 H]. acac is acetylacetonate.", "r²SCAN+rVV10": -2.23, "HSE06-D3(BJ)": -2.4, "rev-vdW-DF2": -1.92, "RPBE": -1.01, "ωB97M-V": -2.3}, {"member": "2", "note": "[Ca with 1 acac, 1 H] + Hacac → [Ca with 2 acac, 2 H]. acac is acetylacetonate.", "r²SCAN+rVV10": -2.17, "HSE06-D3(BJ)": -2.21, "rev-vdW-DF2": -1.88, "RPBE": -0.96, "ωB97M-V": -2.23}], "agreement": {"margin": 0.03, "all methods but RPBE": {"on_each_member's_sign": {"agree": 2, "disagree": 0}, "on_each_pair's_order": {"agree": 1, "disagree": 0}}, "all methods": {"on_each_member's_sign": {"agree": 2, "disagree": 0}, "on_each_pair's_order": {"agree": 1, "disagree": 0}}, "HSE06-D3(BJ) against r²SCAN+rVV10": {"on_each_member's_sign": {"agree": 2, "disagree": 0}, "on_each_pair's_order": {"agree": 1, "disagree": 0}, "mean_difference": -0.105, "mean_absolute_difference_as_percent_of_the_mean_size": 4.8, "mean_absolute_difference_in_changes_between_members_as_percent_of_their_mean_size": 216.7}, "rev-vdW-DF2 against r²SCAN+rVV10": {"on_each_member's_sign": {"agree": 2, "disagree": 0}, "on_each_pair's_order": {"agree": 1, "disagree": 0}, "mean_difference": 0.3, "mean_absolute_difference_as_percent_of_the_mean_size": 13.6, "mean_absolute_difference_in_changes_between_members_as_percent_of_their_mean_size": 33.3}, "ωB97M-V against r²SCAN+rVV10": {"on_each_member's_sign": {"agree": 2, "disagree": 0}, "on_each_pair's_order": {"agree": 1, "disagree": 0}, "mean_difference": -0.065, "mean_absolute_difference_as_percent_of_the_mean_size": 3.0, "mean_absolute_difference_in_changes_between_members_as_percent_of_their_mean_size": 16.7}, "RPBE against r²SCAN+rVV10": {"on_each_member's_sign": {"agree": 2, "disagree": 0}, "on_each_pair's_order": {"agree": 1, "disagree": 0}, "mean_difference": 1.21, "mean_absolute_difference_as_percent_of_the_mean_size": 55.2, "mean_absolute_difference_in_changes_between_members_as_percent_of_their_mean_size": 16.7}}}]}